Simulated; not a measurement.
{"formula": "Ti6O7", "space_group": "P-1", "property": "Bader charges", "method": {"name": "r²SCAN+U (U = 1.4 eV on Ti), with Bader's analysis of the density", "program": "our DFT code", "known_error": "In our tests on over 100 crystals, our DFT code's and VASP's mean charges of an element differed by 0.01 e in the median, and by about 0.3 e at most, in perchlorates, where our DFT code's match a calculation with all the electrons."}, "notes": ["Sites are numbered by element in the order of the structure's list, and are given only where an element's atoms differ by 0.05 e or more.", "A Bader charge is not an oxidation state: in a salt it's usually smaller, and in an alloy it also counts how the atoms share the space.", "Our own script averages the atoms' charges, and gives any maximum of the density on a bond between two like atoms of a non-metal or metalloid to those atoms.", "Electrons between the atoms, as in an electride, count as an atom's unless the density has a maximum there.", "The remaining notes are on the crystal's structure and ground state.", "r²SCAN+U can choose the wrong magnetic order, or give one to a crystal that really has none.", "A U can give moments to a compound with one d electron that really has none, as it does the metal SrVO₃, and VO₂, whose ions really pair.", "With a U, an order of the d orbitals can distort a crystal far more than it really does."], "caution": "The crystal's structure or ground state is in some doubt; see the notes after the results.", "structure": {"cell": {"a": 5.013, "b": 5.815, "c": 5.838, "alpha": 61.48, "beta": 75.11, "gamma": 75.13}, "sites": [["Ti", "2i", 0.2126, 0.6253, 0.622], ["Ti", "2i", 0.2421, 0.128, 0.6383], ["Ti", "2i", 0.2531, 0.6331, 0.1156], ["O", "1a", 0, 0, 0], ["O", "1b", 0, 0, 0.5], ["O", "1c", 0, 0.5, 0], ["O", "2i", 0.4939, 0.7501, 0.7364], ["O", "2i", 0.4968, 0.7196, 0.2733]], "relaxed_in": "r²SCAN+U (U = 1.4 eV on Ti)", "starting_structure": "a calculated one from the Open Quantum Materials Database"}, "values": {"mean_charges_e": {"Ti": 1.6, "O": -1.37}, "charges_of_unlike_sites_e": {"O1": -1.36, "O2": -1.36, "O3": -1.37, "O4": -1.41, "O5": -1.35}, "mean_basin_volumes_Å3": {"Ti": 9.5, "O": 12.2}}, "ground_state": {"method": "r²SCAN+U", "program": "our DFT code", "energy_above_hull_meV_per_atom": 48, "magnetic_order": "antiferromagnetic"}, "notes_on_the_results": {"notes": ["The remaining notes are on the crystal's structure and ground state.", "The crystal's relaxation began in space group C2/m with 13 atoms in the primitive cell, and didn't keep that symmetry.", "The lowest calculated mixture of competing phases rests on the fitted energy of Ti, with which that metal's compounds are usually off by 0.1 eV for each of its atoms, and seldom by over 0.3. Alloys and other metal-rich compounds of Ti are left out in r²SCAN+U, and one of them might lower the mixture.", "The crystal comes out as a metal with its U, which suits insulators: a U favours moments, and an order of charges or orbitals that would open a gap can be missed."]}, "run_times": {"this_property": ["Our DFT code, r²SCAN+U single point with Bader charges (26 atoms, 350 k-points, spin-polarised): 4.1 min on 16 vCPUs (AMD EPYC)."]}}